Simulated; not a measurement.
{"formula": "C12H12CoN4O4", "space_group": "C2/c", "property": "band gap", "method": {"name": "HSE06, without phonons or spin–orbit coupling", "program": "dft", "known_error": "In our tests on 44 magnetic insulators of 3d metals, HSE06 missed the measured gap, mostly an edge of absorption, by 0.7 eV on average, and was usually too wide."}, "notes": ["Whether the gap is direct is judged in the zone of the magnetic cell, which is twice as large as the crystal's primitive cell and folds its bands.", "Excitations within a partly filled d shell can absorb light far below this gap.", "The remaining notes are on the crystal's structure and ground state.", "r²SCAN+rVV10 can choose the wrong magnetic order, or give one to a crystal that really has none."], "values": {"band_gap_eV": 3.68, "gap_type": "indirect", "least_direct_gap_eV": 3.73}, "structure": {"cell": {"a": 15.986, "b": 5.49, "c": 16.132, "beta": 116.48}, "sites": [["Co", "4e", 0, 0.1662, 0.25], ["C", "8f", 0.0008, 0.3328, 0.7026], ["C", "8f", 0.1549, 0.288, 0.5725], ["C", "8f", 0.1966, 0.0383, 0.3995], ["C", "8f", 0.2005, 0.3198, 0.2967], ["C", "8f", 0.2042, 0.1554, 0.655], ["C", "8f", 0.2082, 0.4489, 0.5473], ["O", "8f", 0.002, 0.1292, 0.6676], ["O", "8f", -0.0005, 0.4629, 0.3328], ["N", "8f", 0.0627, 0.2548, 0.5199], ["N", "8f", 0.1489, 0.1704, 0.3221], ["H", "8f", 0.0251, 0.1762, 0.5493], ["H", "8f", 0.0293, 0.3514, 0.4606], ["H", "8f", 0.1546, 0.0774, 0.9204], ["H", "8f", 0.1625, 0.4239, 0.2339], ["H", "8f", 0.1674, 0.0315, 0.6794], ["H", "8f", 0.1752, 0.4458, -0.016]], "relaxed_in": "r²SCAN+rVV10", "starting_structure": "a measured one from the Crystallography Open Database"}, "ground_state": {"method": "r²SCAN+rVV10", "program": "dft", "energy_above_hull_meV_per_atom": 161, "band_gap_eV": 1.76, "magnetic_order": "antiferromagnetic"}, "run_times": {"this_property": ["HSE06 single point with band energies (132 atoms, 4 k-points, bands at 6 k-points, spin-polarised): 3.5 min on 32 vCPUs (AMD EPYC)."]}}